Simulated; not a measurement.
{"formula": "La2Ir4GeP3", "space_group": "P-4m2", "property": "Mössbauer parameters", "of": {"nucleus": "193Ir"}, "method": {"name": "r²SCAN", "program": "dft", "known_error": "These runs use's own PAW data, which differ from the ground state's."}, "notes": ["Spin–orbit coupling is left out, which can move the gradients at and beside Ir. In our tests it moved some heavy elements' by next to nothing, and Bi's in Bi₂Se₃ by over half."], "structure": {"cell": {"a": 4.191, "c": 9.866}, "sites": [["La", "2g", 0, 0.5, 0.2546], ["Ir", "1a", 0, 0, 0], ["Ir", "1b", 0.5, 0.5, 0], ["Ir", "2g", 0, 0.5, 0.625], ["Ge", "1c", 0.5, 0.5, 0.5], ["P", "1d", 0, 0, 0.5], ["P", "2g", 0, 0.5, 0.8642]], "relaxed_in": "r²SCAN", "starting_structure": "a calculated one from the Alexandria database"}, "values": {"sites": {"Ir1": {"isomer_shift_mm_per_s": -0.99, "quadrupole_splitting_mm_per_s": -2.82, "Vzz_1e21_V_per_m2": -18.3, "asymmetry": 0, "Vzz_axis": "along c"}, "Ir2": {"isomer_shift_mm_per_s": -1.0, "quadrupole_splitting_mm_per_s": -2.66, "Vzz_1e21_V_per_m2": -17.3, "asymmetry": 0, "Vzz_axis": "along c"}, "Ir3": {"isomer_shift_mm_per_s": 0.49, "quadrupole_splitting_mm_per_s": -0.67, "Vzz_1e21_V_per_m2": -4.23, "asymmetry": 0.4, "Vzz_axis": "along c (towards a neighbouring P)"}}, "mean_isomer_shift_mm_per_s": -0.25}, "ground_state": {"method": "r²SCAN", "program": "dft", "energy_above_hull_meV_per_atom": 56, "magnetic_order": "none"}, "notes_on_the_results": {"notes": ["The parameters are for atoms at rest. Velocities are for the γ ray of 73 keV. The splitting has the sign of eQVzz, for the ground level's tabulated quadrupole moment Q of +751 mb (Stone, IAEA, INDC(NDS)-0833, 2021). A site's number counts its element's sites in the structure's order.", "By Löwdin's projections in the DFT code, Ir1's d orbitals hold 8.03 electrons, and dxy + dx²−y² − (dxz + dyz)/2 − dz² is −0.20, with z along the axis of Vzz; Ir2's d orbitals hold 8.03 electrons, and dxy + dx²−y² − (dxz + dyz)/2 − dz² is −0.21, with z along the axis of Vzz; Ir3's d orbitals hold 8.06 electrons, and dxy + dx²−y² − (dxz + dyz)/2 − dz² is −0.06, with z along the axis of Vzz. These counts move charge from anions to cations, so they compare only between sites with like neighbours, and to about 0.03 electron. A positive imbalance makes Vzz more positive, but uneven p orbitals, which aren't counted, often outweigh it.", "The isomer shift is against Ir metal, from the density at the nucleus by a straight line that is fitted to the measured shifts of 7 sites. So few sites make the known error itself unsure, and five of them are complex ions, which we calculated in salts of our own choice."]}, "run_times": {"this_property": ["r²SCAN single point with electric field gradients (10 atoms, 2,352 k-points): 2.8 min on 4 vCPUs (Intel Xeon).", "r²SCAN single point with electric field gradients on a coarser k-mesh as a check (10 atoms, 1,152 k-points): 56 s on 4 vCPUs (Intel Xeon).", "r²SCAN single point (10 atoms, 576 k-points): 75 s on 4 vCPUs (Intel Xeon).", "Together these used 20 vCPU-minutes."]}}